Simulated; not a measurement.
{"formula": "MgCo2B2", "space_group": "Fddd", "property": "electric field gradients and quadrupole couplings", "method": {"name": "r²SCAN", "program": "dft", "known_error": "In our tests on 74 crystals, 83 quadrupole couplings of various elements lay typically 10% from the measured ones, and within 25% four times in five, though small ones can be far off."}, "notes": ["The gradients are for atoms at rest. Vzz is the tensor's principal value of largest size. A coupling is the size of eQVzz/h, for the isotope's tabulated quadrupole moment Q (Stone, IAEA, INDC(NDS)-0833, 2021).", "The remaining notes are on the crystal's structure and ground state.", "r²SCAN puts the magnetic metals Cr, Fe and Co too low in energy beside many of their compounds, so one that has been made can seem unstable, most of all where that element is among its competing phases."], "caution": "Some of these results are doubtful; see the notes after them.", "values": {"sites": {"Mg": {"Vzz_1e21_V_per_m2": 1.73, "asymmetry": 0.07, "isotope": "25Mg", "quadrupole_coupling_size_MHz": 8.35, "highest_NQR_line_MHz": 2.5}, "Co": {"Vzz_1e21_V_per_m2": 4.16, "asymmetry": 0.3, "isotope": "59Co", "quadrupole_coupling_size_MHz": 42.3, "highest_NQR_line_MHz": 8.98}, "B": {"Vzz_1e21_V_per_m2": 1.56, "asymmetry": 0.81, "Vzz_axis": "at 80° to its shortest bond (to Co)", "isotope": "11B", "quadrupole_coupling_size_MHz": 1.53, "highest_NQR_line_MHz": 0.843}}}, "structure": {"origin_choice": 2, "cell": {"a": 5.097, "b": 8.277, "c": 10.219}, "sites": [["Mg", "8a", 0.125, 0.125, 0.125], ["Co", "16g", 0.125, 0.125, 0.5034], ["B", "16f", 0.125, 0.4404, 0.125]], "relaxed_in": "r²SCAN", "starting_structure": "a guess, made by putting other elements into a structure that a learned potential had relaxed, and scaling its cell"}, "ground_state": {"method": "r²SCAN", "program": "dft", "energy_above_hull_meV_per_atom": 83, "magnetic_order": "none"}, "notes_on_the_results": {"notes": ["By Löwdin's projections, B's p orbital along the axis of Vzz holds 0.84 electrons, and the two across it 0.98 each on average. These counts move charge from anions to cations, so they compare only between sites with like neighbours, and to about 0.03 electron. In our tests an imbalance of under 0.2 electron followed the gradient poorly.", "At Mg and Co, a coarser mesh of k-points may change the gradient by up to a quarter, or by 0.04 × 10²¹ V/m² where it is small.", "Where the asymmetry is near 1, Vzz's sign and axis say little.", "The remaining notes are on the crystal's structure and ground state.", "Another structure of this formula, one from OQMD in space group I4/mmm, lies 69 meV per atom below the crystal."]}, "run_times": {"this_property": ["r²SCAN single point with electric field gradients, 2 runs (10 atoms): 8 s (2,000 k-points) and 14 s (4,000 k-points) on 16 vCPUs (AMD EPYC).", "r²SCAN single point (10 atoms, 800 k-points): 44 s on 4 vCPUs (Intel Xeon).", "Together these used 8.8 vCPU-minutes."]}}